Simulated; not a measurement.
{"material": "amorphous La₂Si₂O₇", "defect": "Yb in place of La", "method": "These results are calculated by density functional theory, in the hybrid HSE06 unless a key names another functional. The film is modelled by 6 periodic cells, with no surface, which were chosen from 8 for a low energy, a wide gap and few dangling bonds. First the learned potential PET-MAD-S 1.6 quenched them from the melt at about 70 K/ps, with springs to keep hot anions from pairing. r²SCAN then aged each by keeping whichever of over 100 local disturbances lowered it, and r²SCAN+rVV10 relaxed it to zero stress. Plain r²SCAN then relaxed its atoms once more. Each site is a random La atom of a cell. The film only relaxes about the defect, and isn't melted or annealed with it, so an impurity that was there during growth may be bonded otherwise. Our plane-wave PAW DFT code relaxed each charge at fixed volume and spin, first in r²SCAN (500 eV) from distorted starts and from the neighbouring charges' structures, and then in HSE06 (450 eV) from the best of those, at Γ. Spin–orbit coupling and zero-point motion are left out. Charged cells have Kumagai and Oba's correction, and vertical levels that of Gake et al., both in our own code, with the film's dielectric constants from perturbation theory in r²SCAN, at Γ in one to three of its cells.", "known_error": "In our tests, mostly on vacancies, H and main-group guests in oxides and nitrides, a site's thermodynamic level in HSE06 moved by 0.05 eV in VASP at the same structures (root mean square), by 0.2 in a cell four times as large, and by 0.2 with 60% more starts, which moved a mean of six sites by 0.1. Most hardly moved, and a few by 1 eV or more. Those starts moved HSE06's vertical levels by 0.4 eV, and formation energies in both HSE06 and r²SCAN by 0.2, apart from two sites in Si₃N₄. Where we compared them, HSE06's gaps of such cells lay from about 1.5 eV under measured ones (SiO₂ and AlN) to about 1 over (Nb₂O₅), so whether a level near an edge is in a real film's gap isn't settled.", "check_against_measurements": "In HSE06, eleven vertical levels in amorphous oxides were 0.9 eV from measured absorption, photoemission and detrapping energies (root mean square), which misses our bar of 0.6, though an absorption also has the attraction that these leave out. The error in a change was 1.2 eV, against 2.1 for predicting none. HSE06's thermodynamic levels in two silicate glasses failed against redox potentials in melts: under 80% of pairs were in order, and changes were worse than predicting none. A melt compensates each charge and these cells don't, and the errors follow the defect's charge, by about 1 eV for each unit.", "warnings": ["Where a relaxed state has an unpaired hole on the film's anions, its spin was only tried parallel to the 4f shell's."], "definitions": "A level is the Fermi level at which two relaxed charges are equal in energy, whatever barrier lies between them. A vertical level keeps the atoms of its first charge, and has no attraction between electron and hole. Each method's edges are its own highest filled and lowest empty levels of the same cell with nothing added. They can be tail states, and they and the film's own traps can lie on the miscoordinated atoms that a fast quench leaves. U is the level at which a charge gains an electron less that at which it loses one. It is given only at sites where every carrier is on or beside the defect, and the spin on the Yb changes in both steps with no bond between anions made or broken, so its mean needn't be the difference of the mean levels. A carrier counts as spread if under about half of it lies in a sphere of 15 atoms' volume. So small a cell can't hold a shallow, hydrogen-like state. A state with no unpaired electron is spin-restricted. Each method has its own state of each charge, which is the lowest that it found, except that one with a spread carrier has to be 0.7 eV lower to count, and one with a carrier trapped elsewhere 0.5 eV. Charges that weren't tried can be lower, as the film itself can trap further carriers. A bond is any contact within 0.45 Å of the covalent radii's sum that no third atom bridges at over 80°. Formation energies have the Fermi level at the method's own valence edge, and exchange atoms with fcc Yb and double hcp La. They leave out what the glass itself gained, where undoing the defect shows a gain. If the Yb held all the change, its formal valence would be the charge plus 3. An atom's spin or share is that in its Voronoi cell.", "charges_tried": ["+1", "0", "−1"], "site": "5 of 6", "place_angstrom": [7.48, 11.22, 8.01], "bonds_of_the_La_that_was_there_in_r2scan": "O at 2.20, O at 2.33, O at 2.44, O at 2.56, O at 2.59, O at 2.81, O at 2.95 Å", "the_host_cells_atoms_by_number_of_bonds_in_r2scan": {"La": {"7": 4, "8": 13, "9": 3}, "O": {"2": 2, "3": 37, "4": 31}, "Si": {"4": 20}}, "structure_before_relaxing_made_from_the_r2scan_host": {"lattice_angstrom": [[11.786, 0.058, 0.11], [0.051, 11.281, -0.24], [0.107, -0.241, 11.636]], "positions_angstrom": {"La1": [4.78, 4.21, 3.66], "La2": [4.64, 8.33, 8.77], "La3": [4.33, 10.48, 3.99], "La4": [0.31, 7.92, 4.21], "La5": [5.18, 3.74, 9.41], "La6": [5.59, -0.11, 11.48], "La7": [0.71, 4.44, 2.29], "La8": [8.58, 6.7, 8.09], "La9": [9.68, 0.58, 11.57], "La10": [11.52, 8.8, 8.54], "La11": [2.45, 5.19, 6.98], "La12": [11.77, 4.0, 9.86], "La13": [10.41, 7.96, 0.88], "La14": [6.3, 6.34, 0.72], "La15": [2.99, 0.35, 8.51], "La16": [12.07, 11.17, 2.31], "La17": [8.87, 5.41, 3.88], "La18": [8.49, 3.2, 6.7], "La19": [7.99, 10.57, 2.6], "O20": [4.79, 10.36, 1.65], "O21": [6.49, 4.02, 1.76], "O22": [2.78, 7.4, 10.29], "O23": [6.23, 8.9, 3.96], "O24": [8.56, 5.87, 1.37], "O25": [8.06, 9.65, 6.59], "O26": [0.55, 6.13, 5.84], "O27": [2.44, 9.76, 0.33], "O28": [11.92, 0.78, 7.49], "O29": [6.97, 8.13, 9.32], "O30": [4.5, 5.45, 10.89], "O31": [4.48, 1.74, 5.13], "O32": [2.77, 1.44, 0.52], "O33": [9.53, 3.14, 4.54], "O34": [11.97, 8.89, 2.26], "O35": [10.41, 8.49, 6.34], "O36": [2.8, 3.29, 2.46], "O37": [3.59, 2.59, 7.53], "O38": [2.21, 9.66, 9.34], "O39": [0.2, 4.15, 7.41], "O40": [1.77, 1.69, 9.85], "O41": [11.02, 6.5, 8.27], "O42": [6.56, 6.21, 3.85], "O43": [0.2, 0.73, 0.2], "O44": [4.75, 5.94, 8.18], "O45": [3.5, 8.15, 1.96], "O46": [9.35, 1.18, 7.39], "O47": [9.44, 8.17, 9.94], "O48": [12.16, 8.43, 10.85], "O49": [7.64, 8.42, 0.37], "O50": [4.57, 5.13, 5.78], "O51": [6.71, 3.13, 4.75], "O52": [9.6, 1.11, 2.65], "O53": [2.24, 4.91, 9.64], "O54": [4.41, 5.82, 2.05], "O55": [9.76, 5.34, 6.28], "O56": [11.77, 2.39, 3.24], "O57": [9.77, 10.25, 0.97], "O58": [2.67, 7.62, 7.2], "O59": [8.24, 7.52, 5.2], "O60": [10.84, 5.45, 0.23], "O61": [4.05, 9.81, 6.74], "O62": [7.81, 10.37, 10.43], "O63": [10.66, 1.94, 9.59], "O64": [0.79, 3.28, 0.23], "O65": [5.9, 7.36, 6.23], "O66": [2.18, 6.11, 0.66], "O67": [10.77, 6.39, 3.15], "O68": [6.58, 1.52, 6.77], "O69": [6.47, 0.42, 4.32], "O70": [4.89, 1.89, 2.09], "O71": [7.13, 4.95, 10.31], "O72": [6.96, 5.07, 7.14], "O73": [2.68, 8.84, 4.7], "O74": [7.47, 2.58, 9.24], "O75": [2.68, 0.6, 3.01], "O76": [1.42, 9.88, 6.72], "O77": [2.5, 3.5, 5.28], "O78": [9.9, 3.74, 2.1], "O79": [10.26, 10.76, 8.91], "O80": [7.21, 1.38, 1.05], "O81": [5.1, -0.34, 9.29], "O82": [2.03, 6.26, 3.23], "O83": [5.51, 2.39, 11.3], "O84": [0.24, 10.82, 4.57], "O85": [9.04, 3.42, 11.34], "O86": [2.29, 0.83, 6.03], "O87": [9.29, 4.47, 8.9], "O88": [9.38, 9.58, 4.1], "O89": [4.91, 8.66, 11.22], "Si90": [6.12, 2.6, 1.15], "Si91": [6.63, 7.56, 4.73], "Si92": [2.94, 5.83, 10.77], "Si93": [0.93, 11.26, 5.9], "Si94": [3.02, 6.6, 2.03], "Si95": [10.56, 0.88, 8.4], "Si96": [10.17, 2.49, 3.23], "Si97": [5.58, 5.83, 6.78], "Si98": [6.15, 1.7, 5.23], "Si99": [3.16, 2.26, 5.98], "Si100": [2.76, 8.93, 6.3], "Si101": [3.22, 1.8, 2.07], "Si102": [3.91, 9.25, 0.87], "Si103": [1.92, 8.78, 10.65], "Si104": [1.44, 1.59, 11.42], "Si105": [9.08, 8.95, 5.56], "Si106": [8.24, 3.81, 9.94], "Si107": [8.0, 8.72, 10.49], "Si108": [11.24, 5.53, 6.93], "Si109": [9.53, 4.71, 0.82], "Yb110": [7.48, 11.22, 8.01]}}, "gap_in_hse06_ev": 5.53, "gap_in_r2scan_ev": 4.51, "levels": [{"charges": "+1/0", "above_valence_edge_in_hse06_ev": 0.92, "below_conduction_edge_in_hse06_ev": 4.61, "above_valence_edge_in_r2scan_ev": 0.41, "notes_on_hse06": ["Here a carrier lies mainly on the film's atoms beyond the defect's first neighbours at charge +1, in a trap that the film has anyway or that the defect made."]}, {"charges": "0/−1", "above_valence_edge_in_hse06_ev": 3.9, "below_conduction_edge_in_hse06_ev": 1.63, "above_valence_edge_in_r2scan_ev": 2.95}], "vertical_levels": [{"from_charge": "0", "to_charge": "−1", "above_valence_edge_in_hse06_ev": 5.3, "below_conduction_edge_in_hse06_ev": 0.23}, {"from_charge": "−1", "to_charge": "0", "above_valence_edge_in_hse06_ev": 2.23, "below_conduction_edge_in_hse06_ev": 3.3}], "states_in_hse06": [{"charge": "+1", "unpaired_electrons": 2, "carriers": "some trapped elsewhere in the film", "lowest_of_the_charges_tried_at_fermi_levels": "below 0.92 eV", "formation_energy_in_r2scan_ev": 0.68, "correction_included_in_hse06_ev": 0.09, "bonds_of_the_added_Yb": "O at 2.09, O at 2.15, O at 2.20, O at 2.31, O at 2.38, O at 2.79 Å", "atoms_with_most_spin": [{"atom": "Yb110", "spin": 0.99}, {"atom": "O57", "spin": 0.73, "from_the_added_atom_angstrom": 5.2, "bonds": "La at 2.44, La at 2.46, La at 2.47 Å"}, {"atom": "O49", "spin": 0.24, "from_the_added_atom_angstrom": 4.9, "bonds": "Si at 1.64, La at 2.74, La at 2.95 Å"}], "other_minima": [{"uncorrected_energy_over_this_in_hse06_ev": 1.0, "unpaired_electrons": 2, "carriers": "on or beside the defect"}, {"uncorrected_energy_over_this_in_hse06_ev": 1.29, "unpaired_electrons": 2}], "unpaired_electrons_tried_in_either_method": [2], "starts": {"HSE06": 3, "r²SCAN": 9}, "largest_force_ev_per_angstrom": 0.041, "relaxed_positions_of_atoms_that_moved_over_0.15_angstrom": {"La6": [5.75, -0.25, 11.43], "La8": [8.51, 6.57, 8.16], "La16": [12.36, 11.29, 2.36], "O21": [6.41, 4.02, 1.57], "O25": [8.07, 9.57, 6.91], "O28": [11.74, 0.94, 7.33], "O29": [6.98, 8.01, 9.44], "O32": [2.65, 1.39, 0.66], "O34": [11.77, 9.08, 2.27], "O35": [10.5, 8.64, 6.29], "O38": [2.47, 9.66, 9.39], "O42": [6.72, 6.16, 3.94], "O45": [3.45, 8.22, 2.08], "O46": [9.17, 1.02, 7.61], "O49": [7.73, 8.69, 0.33], "O52": [9.66, 1.08, 2.47], "O54": [4.5, 5.95, 2.09], "O57": [9.44, 10.08, 0.84], "O58": [2.49, 7.67, 7.27], "O62": [7.93, 10.42, 10.13], "O65": [6.04, 7.28, 6.3], "O67": [10.82, 6.46, 3.02], "O72": [6.88, 4.9, 7.19], "O76": [1.39, 10.02, 6.84], "O79": [10.58, 10.74, 9.02], "O81": [5.29, -0.41, 9.21], "O83": [5.41, 2.23, 11.2], "O88": [9.17, 9.95, 4.38], "O89": [4.97, 8.52, 11.33], "Si105": [9.06, 9.08, 5.73], "Si107": [8.09, 8.78, 10.38]}}, {"charge": "0", "unpaired_electrons": 1, "carriers": "on or beside the defect", "lowest_of_the_charges_tried_at_fermi_levels": "above 0.92 eV and below 3.90 eV", "formation_energy_in_r2scan_ev": 1.09, "bonds_of_the_added_Yb": "O at 2.08, O at 2.14, O at 2.21, O at 2.30, O at 2.43, O at 2.80 Å", "atoms_with_most_spin": [{"atom": "Yb110", "spin": 0.99}], "unpaired_electrons_tried_in_either_method": [1], "starts": {"HSE06": 2, "r²SCAN": 10}, "largest_force_ev_per_angstrom": 0.018, "relaxed_positions_of_atoms_that_moved_over_0.15_angstrom": {"O25": [8.03, 9.66, 6.8], "O28": [11.76, 0.88, 7.36], "O45": [3.62, 8.11, 1.86], "O46": [9.18, 1.06, 7.62], "O62": [7.84, 10.36, 10.19], "O79": [10.53, 10.75, 9.03], "O81": [5.26, -0.26, 9.17], "O88": [9.25, 9.8, 4.29], "O89": [4.85, 8.82, 11.09], "Si105": [9.02, 9.06, 5.69]}}, {"charge": "−1", "unpaired_electrons": 0, "carriers": "on or beside the defect", "lowest_of_the_charges_tried_at_fermi_levels": "above 3.90 eV", "formation_energy_in_r2scan_ev": 4.04, "correction_included_in_hse06_ev": 0.16, "bonds_of_the_added_Yb": "O at 2.31, O at 2.32, O at 2.34, O at 2.55, O at 2.61 Å", "unpaired_electrons_tried_in_either_method": [0], "starts": {"HSE06": 1, "r²SCAN": 11}, "largest_force_ev_per_angstrom": 0.038, "relaxed_positions_of_atoms_that_moved_over_0.15_angstrom": {"La4": [0.46, 7.82, 4.14], "La8": [8.46, 6.67, 8.19], "O25": [8.48, 9.11, 7.14], "O26": [0.47, 6.03, 5.75], "O29": [6.91, 8.02, 9.47], "O35": [10.74, 8.58, 6.01], "O41": [10.89, 6.6, 8.14], "O46": [9.25, 1.07, 7.55], "O50": [4.56, 5.27, 5.68], "O58": [2.49, 7.65, 7.16], "O59": [8.41, 7.68, 4.97], "O65": [6.18, 7.29, 6.27], "O68": [6.61, 1.37, 6.75], "O72": [6.83, 4.91, 7.25], "O79": [10.48, 10.76, 9.05], "O84": [0.31, 10.99, 4.56], "O88": [9.07, 10.15, 4.6], "Si105": [9.21, 9.0, 5.7], "Yb110": [7.48, 11.03, 7.94]}}]}